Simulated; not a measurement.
{"material": "amorphous Nb₃₆Ti₃₆Ta₂₈ oxide", "nominal_atomic_percent": {"Nb": 10.84, "O": 69.88, "Ta": 8.43, "Ti": 10.84}, "how_its_cells_were_made": "The learned potential PET-MAD-S 1.6 cooled 6 melts of about 102 atoms (starting temperature 4000 to 4500 K) at 88 to 99 K/ps, with its pressure corrected to DFT's, to 45% of their starting temperature, and then to 300 K in a few ps. VASP, in r²SCAN+rVV10 without spin, then relaxed each glass's atoms and volume at 0 K. Springs kept the hot anions from pairing. So fast a quench leaves more disorder than a real glass has, and the composition may really crystallise or unmix.", "cell": "Number 4 of 6. One cell's values scatter about the glass's.", "atoms_in_the_cell": {"Nb": 10, "O": 67, "Ta": 8, "Ti": 11}, "structure": {"method": "A learned potential's quench, last relaxed in r²SCAN+rVV10 by our DFT code.", "cubic_cell_side_angstrom": 10.858, "positions_angstrom": {"Nb": [[2.28, 7.73, 10.16], [7.32, 7.18, 8.59], [10.04, 8.92, 7.29], [5.26, 3.32, 5.12], [10.19, 1.47, 6.57], [2.64, 1.26, 1.7], [9.28, 6.48, 5.5], [3.07, 8.85, 7.06], [10.63, 9.61, 1.4], [3.12, 6.23, 5.11]], "O": [[3.64, 2.73, 1.44], [9.5, 1.88, 4.85], [4.71, 5.18, 4.89], [9.72, 10.54, 2.92], [7.01, 9.02, 8.87], [1.24, 4.17, 8.4], [7.52, 6.92, 10.52], [0.24, 0.97, 8.38], [9.56, 8.98, 9.03], [10.35, 6.04, 4.01], [9.82, 0.05, 10.79], [1.93, 7.76, 5.29], [4.66, 5.4, 1.74], [1.01, 9.03, 0.15], [1.23, 9.23, 2.86], [2.96, 1.69, 7.93], [3.05, 9.95, 5.26], [0.98, 2.48, 6.23], [3.76, 10.74, 1.21], [6.99, 7.6, 2.54], [3.31, 0.87, 3.59], [6.33, 1.97, 0.94], [2.19, 5.92, 3.37], [5.69, 0.01, 2.98], [4.3, 7.46, 3.5], [2.8, 9.41, 9.15], [2.47, 7.25, 8.14], [4.02, 4.19, 7.78], [10.67, 6.86, 7.01], [7.76, 0.79, 9.27], [8.13, 3.27, 10.34], [10.19, 7.72, 2.09], [2.12, 5.24, 6.28], [9.12, 2.58, 7.56], [6.88, 3.81, 5.77], [3.33, 5.9, 10.01], [9.39, 10.59, 6.71], [5.4, 1.31, 5.51], [0.66, 6.7, 9.66], [5.43, 3.91, 10.42], [0.22, 4.19, 1.91], [6.68, 10.02, 0.39], [8.85, 8.96, 0.68], [1.73, 6.67, 1.1], [5.52, 3.06, 3.34], [9.16, 2.33, 2.16], [3.73, 7.99, 0.61], [0.7, 0.35, 4.92], [1.07, 9.39, 6.98], [5.64, 6.5, 8.39], [2.24, 1.13, 10.41], [9.26, 4.77, 6.05], [6.49, 3.16, 8.15], [4.18, 7.51, 6.23], [3.32, 2.95, 5.47], [0.71, 0.71, 1.48], [5.06, 0.98, 9.83], [8.39, 7.77, 6.97], [7.46, 6.58, 4.91], [10.17, 8.54, 5.11], [4.29, 10.21, 7.44], [5.97, 9.16, 4.93], [9.5, 5.71, 1.08], [10.6, 2.93, 10.6], [7.37, 4.41, 1.68], [8.19, 5.45, 8.33], [1.23, 2.32, 3.3]], "Ta": [[8.35, 7.26, 1.29], [0.33, 1.24, 10.19], [4.81, 10.68, 4.63], [0.99, 9.29, 4.68], [6.65, 2.23, 9.73], [5.62, 3.8, 1.54], [0.43, 5.96, 2.33], [9.25, 3.74, 0.96]], "Ti": [[5.58, 0.27, 1.16], [2.03, 1.76, 4.74], [8.08, 10.01, 9.99], [6.08, 7.55, 4.16], [7.99, 4.0, 7.28], [2.43, 3.36, 7.3], [1.05, 5.98, 8.06], [3.56, 0.39, 8.98], [10.26, 1.35, 3.26], [3.49, 6.78, 1.94], [4.63, 5.11, 9.18]]}}, "density": {"method": "The volume that VASP's r²SCAN+rVV10 gave after the learned potential's quench.", "known_error": "It was 4% from the measured density (root mean square) in 45 oxide glasses and dense films.", "g_per_cm3": 5.16}, "thermal_conductivity": {"method": "Calculated by the harmonic theory of Allen and Feldman, in r²SCAN+rVV10 without spin, by our plane-wave PAW DFT code. That relaxed the cell's atoms again at its volume, to 0.003 eV/Å, and found its force constants by perturbation theory, at 500 eV and Γ. They were interpolated to 4×4×4 wavevectors, with the long-ranged forces of the Born charges. A mode's diffusivity sums its couplings to the others by the heat flux, and we gave that sum's delta function a Gaussian's standard deviation of 1.2 meV, which is four spacings of the lower half of the modes. The modes have Bose–Einstein statistics, and the structure is frozen at every temperature. Anharmonicity, the long free paths of sound waves, any electrons' heat and a film's interfaces are left out.", "known_error": "It usually reads low, and it failed its check on films. For about 55 bulk oxide glasses at room temperature, it gave a median 0.8 of the measured value, and 0.65 to 1.1 for eight in ten. About a quarter of those were measured as diffusivities, which we multiplied by our own heat capacities. For 19 oxide and nitride films the median was 0.8 too, but that range was 0.5 to 1.6, and it predicted the changes between one laboratory's films no better than assuming none. In–Zn and In–Ga–Zn oxides read 0.45 to 0.75, and no oxide of Hf or Zr could be checked. Other temperatures are nearly unchecked, and the cold values can be much lower still, as Si₃N₄'s was at 100 K.", "cautions": ["Some of these results are doubtful; see the notes after them."], "at_300_k_w_per_m_k": 0.837, "along_x_y_and_z_at_300_k_w_per_m_k": [0.74, 0.849, 0.922], "by_temperature_w_per_m_k": {"100 K": 0.422, "150 K": 0.579, "200 K": 0.692, "250 K": 0.775, "300 K": 0.837, "400 K": 0.918, "500 K": 0.965, "600 K": 0.994}, "notes_on_the_results": {"cautions": ["In this cell, some interpolated modes away from Γ are imaginary, and are left out."]}}, "dielectric_response": {"method": "Perturbation theory in r²SCAN+rVV10 by our DFT code, on a shifted 2×2×2 mesh, with the ions' part from the harmonic modes at Γ. One soft mode can dominate that part in a cell.", "known_error": "These weren't themselves checked against measurements. In 356 oxide cells both constants were a median 2% above those of a method in VASP, whose static constant erred by about 25% against measured oxides. That one was 1.6 to 1.8 times too high for five of nine films with much La or Zr, and only 0.4 to 0.6 of the four highest measured constants, those of Nb₂O₅, SrTa₂O₆, LaLuO₃ and a bismuth borate.", "electronic_dielectric_constant": 4.75, "static_dielectric_constant": 24.3, "mean_born_charges_e": {"Nb": 6.39, "O": -2.56, "Ta": 6.24, "Ti": 5.26}}, "run_times": ["r²SCAN+rVV10 relaxation, perturbation theory with a field and Allen–Feldman sums in our DFT code (96 atoms): 538 s on 16 vCPUs (AMD EPYC)."]}